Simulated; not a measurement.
{"material": "amorphous SiO₂/largely crystalline HfO₂ with an oxide layer of 50% Li and 50% Sn, at 3.6×10¹⁴ cations/cm²", "family": "thinner and thicker dipole layers between amorphous silica and largely crystalline hafnia", "design": {"dopant": "Sn", "codopant": "Li", "share": 50, "cations": 4}, "added_cations_1e14_per_cm2": {"Li": 1.81, "Sn": 1.81}, "method": "Learned potentials made this structure. NEP89 quenched the two films, and PET-MAD relaxed them, and then, with every mass set to 25 u, melted the middle of the stack at 5000 K, held it at 3200 K for 4.5 ps, cooled it to 1400 K in 9 ps and then to 100 K, and relaxed it. r²SCAN at 500 eV (PAW, Γ point, dipole correction) then relaxed it for up to 12 steps, towards 0.12 eV/Å. Atoms tagged 0 stayed where the potentials put them, and those tagged 2 moved as one body. The undoped stacks' and crystalline oxides' values were calculated beforehand in the DFT code, with the same PAW files. A threshold shift is the vacuum step of a blank, which is the same stack with a layer of HfO₂, less this stack's. The blank's layer has as many cations as this one. What HSE06 adds to the blank is taken from a blank with eight. No cell was tested for whether bonds still join the silica to the hafnia.", "check_against_measurements": "At this dose the method failed its check. With La, Al and Y, mean shifts from the blank were 0.165 V off, where predicting no shift gives 0.166, though the three came out in the measured order. From the stack with no layer, which wasn't the check's zero, they were 0.05 V off. The measured values were interpolated or scaled from other doses, and the other elements and quantities are unchecked at this one. No measured shift was compared for Li. No measured shift was compared for Sn.", "limits": "There is no silicon channel, gate metal or fixed charge, and the layer was put at the interface by hand. The potentials have no explicit long-range electrostatics. PET-MAD's energies favour large dipoles more than r²SCAN's do, so it probably exaggerates differences between layers. The slab's free faces can set its gap. The melt's height is fixed by an assumed volume for each oxide, which the added thickness mostly repeats.", "note": "This is one small glass. Its step scatters from glass to glass by 0.6 to 1.2 V, depending on the layer, so only the mean of many is a prediction. A state's shares are as the DFT code divides it among the atoms, and another division would give other shares.", "zero_of_the_shifts": "The blank only adds HfO₂ to HfO₂, which should shift nothing, yet its vacuum step lies 0.21 ± 0.05 V from that of the stack with no layer, for an unknown cause. So the zero of these shifts is unsure by about that much, and those from the blank were mostly more negative than the measured ones.", "threshold_shift_of_all_cells_V": {"mean": -0.306, "standard_error": 0.077, "cells": 124, "mean_from_the_stack_with_no_layer": -0.094}, "r2SCAN": {"vacuum_step_hafnia_less_silica_eV": -1.503, "slab_gap_eV": 3.434, "highest_filled_state_shares": {"O": 0.93, "Si": 0.05, "Hf": 0.0, "Li": 0.02, "Sn": 0.0}, "lowest_empty_state_shares": {"O": 0.55, "Si": 0.17, "Hf": 0.01, "Li": 0.01, "Sn": 0.25}, "threshold_shift_V": 0.275, "largest_force_left_eV_per_angstrom": 0.144, "dopants": {"Li": {"effective_coordination_number": 3.55, "oxygen_bond_angstrom": 2.056, "share_of_its_oxygens_on_Si": 0.88, "share_of_its_oxygens_on_Hf": 0.38}, "Sn": {"effective_coordination_number": 4.87, "oxygen_bond_angstrom": 2.001, "share_of_its_oxygens_on_Si": 0.9, "share_of_its_oxygens_on_Hf": 0.3}}, "Si_O_Si_bridges": 40, "oxygens_on_one_Si": 15, "O_O_bonds": 0}, "structure_from_the_learned_potentials": {"cell_angstrom": [10.5, 10.5, 27.0], "elements": "O Si Si O O O Si O O O O Si O Si Si O Si Si O O O Si Si O O O O O O O O O Si O O O Si Si O O O Si O O O O Si O Si O Si O O O O Si O O Si Si O O Si Si O O Si O Si O O O Hf O O Hf O O Hf O O O Hf Hf Hf O O Hf O O Hf O O Hf O O O Hf O O O O O O Hf Hf O O O O O O O O O O O Hf Hf O O O O O O Hf Hf O O Hf O O Hf Hf Hf O O O O Hf O Hf Hf Hf O Li O Sn Sn O Li O O", "tags": "110111100111101011111011101101111001010000000011000001100111110010010000122122112221122122111222111111122111211212221221112122122211222221111221111111111", "positions_angstrom": [[1.185, 2.464, 9.574], [1.652, 7.976, 9.168], [0.545, 3.571, 8.621], [9.556, 1.805, 12.542], [0.014, 4.722, 9.739], [6.99, 2.13, 11.738], [4.334, 5.156, 12.709], [4.433, 6.752, 5.034], [5.133, 9.379, 5.53], [7.308, 0.315, 9.485], [4.856, 5.51, 9.251], [9.991, 6.14, 10.375], [7.542, 0.148, 13.294], [8.955, 9.348, 6.671], [4.521, 8.012, 12.864], [5.259, 4.156, 5.09], [9.404, 6.941, 13.412], [7.295, 9.074, 13.535], [8.657, 8.34, 13.015], [3.727, 2.576, 14.414], [7.355, 4.59, 12.218], [8.358, 6.497, 7.924], [3.328, 9.974, 10.912], [4.876, 3.966, 11.671], [1.523, 3.46, 15.341], [4.256, 7.725, 7.472], [8.671, 6.527, 9.503], [9.803, 6.175, 11.991], [6.817, 6.023, 7.848], [3.483, 9.135, 12.293], [6.89, 8.761, 15.06], [6.027, 8.53, 12.659], [5.617, 0.647, 9.273], [9.848, 2.943, 7.647], [9.446, 10.3, 7.885], [4.232, 6.637, 12.021], [4.066, 5.213, 5.468], [2.373, 3.378, 13.942], [5.896, 3.523, 7.5], [5.955, 1.586, 5.575], [10.474, 4.151, 5.357], [6.244, 3.152, 5.954], [1.408, 8.662, 7.708], [2.59, 8.597, 5.467], [10.284, 9.016, 5.745], [8.441, 7.936, 7.245], [6.484, 3.612, 11.263], [9.957, 0.357, 10.367], [6.064, 0.06, 6.188], [7.864, 3.404, 5.768], [1.165, 8.214, 6.175], [2.559, 4.74, 5.021], [1.379, 4.453, 7.524], [5.204, 2.081, 9.733], [2.574, 0.872, 11.21], [1.242, 4.994, 5.972], [0.971, 6.608, 6.004], [2.523, 6.62, 9.051], [7.998, 1.652, 12.94], [8.857, 0.239, 9.291], [4.775, 10.068, 10.175], [6.963, 4.09, 9.781], [9.262, 3.897, 6.432], [3.867, 6.323, 8.261], [2.344, 9.137, 9.975], [5.434, 0.229, 7.688], [4.122, 8.143, 5.873], [0.397, 7.453, 10.016], [6.134, 4.733, 8.562], [9.126, 5.378, 7.074], [7.634, 10.082, 6.031], [3.843, 5.244, 7.067], [3.937, 2.132, 16.323], [5.719, 7.648, 20.163], [5.718, 10.371, 19.969], [0.386, 2.286, 16.58], [9.219, 7.648, 20.161], [7.471, 5.162, 21.924], [0.441, 7.528, 16.548], [7.326, 9.013, 17.843], [9.221, 10.371, 19.97], [0.468, 2.721, 21.974], [9.219, 3.869, 21.551], [9.237, 4.839, 17.905], [7.579, 2.349, 16.595], [3.968, 5.162, 21.924], [9.217, 2.397, 20.161], [3.834, 7.46, 16.343], [3.968, 7.97, 21.976], [7.468, 2.72, 21.979], [9.243, 10.11, 17.806], [0.465, 1.0, 18.278], [8.23, 6.182, 14.317], [9.22, 9.118, 21.553], [0.469, 7.97, 21.976], [0.47, 10.413, 21.927], [9.268, 6.267, 16.565], [2.248, 4.986, 17.871], [1.546, 2.74, 12.739], [2.22, 6.197, 16.284], [5.739, 6.619, 16.444], [4.203, 9.044, 17.574], [5.285, 5.303, 13.98], [0.468, 5.163, 21.924], [2.219, 3.868, 21.551], [7.642, 7.536, 16.457], [0.561, 6.261, 18.314], [9.329, 8.761, 16.277], [7.469, 10.411, 21.926], [3.955, 0.998, 18.301], [5.739, 1.197, 16.357], [9.22, 5.122, 19.967], [3.953, 6.235, 18.293], [2.22, 10.371, 19.969], [5.719, 5.122, 19.968], [5.719, 2.397, 20.164], [7.507, 1.026, 18.292], [5.719, 3.869, 21.551], [7.468, 6.533, 20.451], [6.391, 4.001, 16.013], [7.659, 2.561, 14.298], [3.935, 3.797, 17.42], [2.219, 2.396, 20.161], [9.244, 3.527, 16.33], [3.969, 2.721, 21.977], [3.968, 1.282, 20.452], [5.82, 5.043, 17.769], [7.469, 7.97, 21.978], [2.218, 5.122, 19.968], [2.219, 9.118, 21.552], [0.639, 3.706, 17.991], [2.116, 8.738, 16.224], [0.468, 6.532, 20.45], [5.72, 9.118, 21.553], [0.467, 1.282, 20.451], [2.218, 7.648, 20.16], [3.969, 10.412, 21.927], [9.242, 1.024, 16.334], [7.466, 6.248, 18.306], [2.202, 10.109, 17.795], [0.485, 8.984, 18.11], [7.468, 1.282, 20.453], [3.968, 6.533, 20.45], [5.747, 10.32, 17.902], [2.187, 1.085, 16.376], [3.737, 2.498, 10.739], [0.214, 7.225, 14.343], [7.081, 4.561, 14.164], [0.684, 1.66, 11.379], [7.46, 3.697, 18.174], [1.964, 7.714, 13.863], [3.958, 7.804, 14.376], [2.853, 4.81, 13.292]]}, "structure_after_r2SCAN": {"cell_angstrom": [10.5, 10.5, 27.0], "elements": "O Si Si O O O Si O O O O Si O Si Si O Si Si O O O Si Si O O O O O O O O O Si O O O Si Si O O O Si O O O O Si O Si O Si O O O O Si O O Si Si O O Si Si O O Si O Si O O O Hf O O Hf O O Hf O O O Hf Hf Hf O O Hf O O Hf O O Hf O O O Hf O O O O O O Hf Hf O O O O O O O O O O O Hf Hf O O O O O O Hf Hf O O Hf O O Hf Hf Hf O O O O Hf O Hf Hf Hf O Li O Sn Sn O Li O O", "tags": "110111100111101011111011101101111001010000000011000001100111110010010000122122112221122122111222111111122111211212221221112122122211222221111221111111111", "positions_angstrom": [[1.322, 2.444, 9.424], [1.663, 7.943, 9.132], [0.545, 3.571, 8.621], [10.162, 1.98, 12.602], [0.032, 4.667, 9.762], [7.607, 2.264, 11.59], [4.878, 5.278, 12.633], [4.433, 6.752, 5.034], [5.133, 9.379, 5.53], [7.369, 0.222, 9.473], [4.855, 5.49, 9.257], [10.04, 6.126, 10.319], [8.116, 0.306, 13.194], [8.955, 9.348, 6.671], [5.09, 8.115, 12.705], [5.259, 4.156, 5.09], [9.932, 7.097, 13.295], [7.822, 9.24, 13.401], [9.162, 8.475, 12.866], [4.224, 2.742, 14.21], [7.833, 4.746, 12.077], [8.358, 6.497, 7.924], [3.487, 9.824, 10.854], [5.37, 3.998, 11.699], [1.819, 3.437, 14.798], [4.256, 7.725, 7.472], [8.663, 6.46, 9.516], [10.136, 6.202, 11.937], [6.817, 6.023, 7.848], [3.812, 9.05, 12.253], [7.472, 8.905, 14.933], [6.523, 8.815, 12.496], [5.706, 0.567, 9.272], [9.848, 2.943, 7.647], [9.446, 10.3, 7.885], [4.954, 6.721, 11.878], [4.066, 5.213, 5.468], [2.888, 3.502, 13.598], [5.896, 3.523, 7.5], [5.955, 1.586, 5.575], [10.474, 4.151, 5.357], [6.244, 3.152, 5.954], [1.408, 8.662, 7.708], [2.59, 8.597, 5.467], [10.284, 9.016, 5.745], [8.441, 7.936, 7.245], [6.938, 3.706, 11.213], [9.996, 0.546, 10.376], [6.064, 0.06, 6.188], [7.864, 3.404, 5.768], [1.165, 8.214, 6.175], [2.559, 4.74, 5.021], [1.379, 4.453, 7.524], [5.335, 1.963, 9.849], [2.754, 0.704, 11.196], [1.242, 4.994, 5.972], [0.971, 6.608, 6.004], [2.511, 6.575, 9.037], [8.566, 1.798, 12.833], [8.92, 0.254, 9.307], [4.886, 9.89, 10.064], [7.118, 4.099, 9.667], [9.262, 3.897, 6.432], [3.867, 6.323, 8.261], [2.396, 8.984, 10.06], [5.434, 0.229, 7.688], [4.122, 8.143, 5.873], [0.327, 7.465, 9.838], [6.134, 4.733, 8.562], [9.126, 5.378, 7.074], [7.634, 10.082, 6.031], [3.843, 5.244, 7.067], [4.676, 2.253, 16.07], [6.447, 7.737, 19.935], [6.445, 10.46, 19.741], [1.035, 2.375, 16.288], [9.946, 7.737, 19.933], [8.198, 5.251, 21.696], [1.132, 7.631, 16.333], [8.03, 9.112, 17.656], [9.949, 10.46, 19.742], [1.196, 2.81, 21.746], [9.946, 3.958, 21.323], [9.946, 4.935, 17.68], [8.25, 2.45, 16.404], [4.695, 5.251, 21.696], [9.944, 2.486, 19.933], [4.53, 7.544, 16.16], [4.695, 8.059, 21.748], [8.196, 2.809, 21.751], [9.944, 10.214, 17.586], [1.164, 1.091, 18.036], [8.747, 6.369, 14.245], [9.948, 9.207, 21.325], [1.197, 8.059, 21.748], [1.197, 10.502, 21.698], [9.988, 6.361, 16.352], [2.947, 5.097, 17.678], [2.328, 2.948, 12.187], [2.903, 6.3, 16.086], [6.438, 6.709, 16.263], [4.873, 9.153, 17.356], [5.801, 5.393, 13.934], [1.195, 5.252, 21.696], [2.947, 3.957, 21.323], [8.33, 7.629, 16.258], [1.262, 6.364, 18.108], [10.004, 8.861, 16.076], [8.196, 10.5, 21.698], [4.682, 1.111, 18.063], [6.444, 1.267, 16.11], [9.948, 5.211, 19.739], [4.665, 6.334, 18.081], [2.947, 10.46, 19.741], [6.447, 5.211, 19.74], [6.447, 2.486, 19.936], [8.205, 1.125, 18.072], [6.447, 3.958, 21.323], [8.196, 6.622, 20.222], [6.967, 4.056, 15.858], [8.212, 2.733, 14.148], [4.579, 3.892, 17.188], [2.947, 2.486, 19.933], [9.886, 3.627, 16.132], [4.696, 2.81, 21.749], [4.696, 1.371, 20.224], [6.508, 5.143, 17.58], [8.197, 8.059, 21.75], [2.945, 5.211, 19.74], [2.946, 9.207, 21.324], [1.373, 3.813, 17.667], [2.792, 8.874, 15.935], [1.195, 6.621, 20.222], [6.447, 9.208, 21.325], [1.195, 1.371, 20.223], [2.946, 7.738, 19.932], [4.696, 10.501, 21.699], [9.907, 1.11, 16.093], [8.185, 6.345, 18.076], [2.904, 10.243, 17.544], [1.209, 9.086, 17.87], [8.195, 1.372, 20.224], [4.696, 6.622, 20.222], [6.452, 10.402, 17.665], [2.903, 1.256, 16.156], [4.032, 2.499, 11.008], [0.797, 7.408, 14.128], [7.624, 4.723, 14.035], [1.051, 1.735, 11.237], [8.149, 3.804, 17.977], [2.578, 8.345, 13.833], [4.672, 7.907, 14.244], [3.372, 5.007, 13.158]]}, "run_times": ["melt and quench of 2 cells with the learned potential PET-MAD, 64 runs (153 atoms): 2,410 to 6,810 s each on 4 vCPUs (AMD EPYC, Intel Xeon).", "r²SCAN relaxation, 128 runs (153 atoms): 100 to 807 s each on 16 vCPUs (AMD EPYC, Intel Xeon).", "HSE06 single point, 4 runs (153 atoms): 536 to 932 s each on 16 vCPUs (AMD EPYC, Intel Xeon)."]}